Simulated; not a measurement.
{"material": "amorphous Ta₅₈Ti₂₄Si₁₈ oxide", "family": "optical oxide films and glasses", "design": {"base": "Ta", "second": "Si", "second_percent": 18, "third": "Ti", "third_percent": 24, "fourth": null, "fourth_percent": 0}, "nominal_atomic_percent": {"O": 69.6, "Si": 5.47, "Ta": 17.63, "Ti": 7.29}, "method": "One cell of this glass, which learned potentials quenched from the melt and DFT then relaxed. One cell's values scatter about the glass's. Springs kept the hot anions from pairing. So fast a quench leaves more disorder than a real glass has, and the composition may really crystallise or unmix. VASP then calculated the cells in r²SCAN+rVV10 at one k-point, without spin. A cell counts as relaxed if no force is over 0.15 eV/Å. A learned potential proposes how the ions follow a strain or a field, and directions in which it slides are pinned. That can leave one cell's modulus a fifth too high. The moduli are Voigt's averages, an upper bound. Neighbours are counted within 1.32 times the cation's usual distance to its three nearest anions, and their means are over the cations. The mean bond length averages each kind of bond's median. The formation energy is from the elements' crystals and molecules, whose runs had their own cutoff and k-meshes, with no correction. The electrons' responses are plain r²SCAN's. The spectrum is of independent electrons on a finer mesh, with the empty bands raised by HSE06's shift. Tauc's line is fitted where α is 30,000 to 200,000 per cm, and no gap is given where it ends well below the cells' lowest transitions. The index is at 633 nm, from ε∞ in a finite field, with that spectrum's dispersion.", "check_against_measurements": {"summary": "Against measurements on dense films and bulk glasses of oxides and oxynitrides, this method's mean error, and its root-mean-square error in a change, were: density 1% low and 5% (45 cases); Young's modulus 18% low and 21% (29 cases); index 1% high and 3% (34 cases); dielectric constant κ 3% low and 37% (76 cases); Tauc gap 13% low and 23% (31 cases, and 1 with no value). Over amorphous materials of all sorts, they were 1% high and 2% for 50 bond lengths, and 1% high and 13% for 53 coordination numbers. No formation energy or thermal conductivity was compared.", "properties": {"density": {"bar": "met", "least_change_taken_as_resolved": "12%"}, "Young's modulus": {"bar": "missed, with an error in a change of 21% (23% among films), against a bar of 11% and 64% for predicting no change", "least_change_taken_as_resolved": "26%"}, "refractive index": {"bar": "missed, with an error in a change of 4.1% among films, against a bar of 3.5% and 19% for predicting no change", "least_change_taken_as_resolved": "7%"}, "dielectric constant κ": {"bar": "missed, with an error in a change of 37% (45% among films), against a bar of 15% and 90% for predicting no change", "least_change_taken_as_resolved": "57%"}, "Tauc gap": {"bar": "missed, with an error in a change of 23%, against a bar of 9% and 39% for predicting no change", "least_change_taken_as_resolved": "26%"}, "mean bond length": {"bar": "missed, with an error in a change of 2.7% among films, against a bar of 2% and 22% for predicting no change", "least_change_taken_as_resolved": "4%"}, "mean coordination number": {"bar": "missed, with an error in a change of 13% (15% among films), against a bar of 10% and 69% for predicting no change", "least_change_taken_as_resolved": "17%"}}}, "atoms_in_the_cell": {"O": 71, "Si": 5, "Ta": 18, "Ti": 8}, "density_g_per_cm3": 6.162, "mean_coordination": 5.323, "mean_bond_length_angstrom": 1.911, "formation_energy_ev_per_atom": -3.06, "static_dielectric_constant": 17.121, "refractive_index": 2.084, "tauc_gap_ev": 4.493, "electronic_dielectric_constant": 4.164, "hse06_gap_between_levels_at_gamma_ev": 4.572, "failures": ["It gave no elastic constants. They came out unstable, which this method's noise can cause."], "structure_from_the_learned_potential": {"cubic_cell_side_angstrom": 11.069, "positions_angstrom": {"O": [[10.651, 5.163, 3.281], [2.064, 8.265, 6.438], [4.248, 0.461, 3.174], [10.092, 10.055, 2.973], [8.398, 3.802, 3.388], [1.57, 8.45, 9.242], [3.291, 6.298, 9.699], [3.186, 2.678, 10.969], [1.504, 1.941, 5.837], [7.635, 3.397, 0.487], [0.103, 9.941, 0.206], [8.029, 6.268, 10.566], [10.403, 6.727, 8.986], [5.962, 0.337, 5.634], [1.493, 2.537, 1.82], [10.83, 2.676, 3.926], [6.848, 5.596, 1.804], [9.512, 3.41, 6.276], [5.345, 5.115, 3.845], [3.207, 3.715, 8.168], [8.07, 8.284, 1.977], [6.954, 8.956, 10.543], [0.522, 3.579, 7.833], [1.463, 4.953, 1.824], [3.771, 10.724, 6.958], [8.572, 10.595, 0.674], [3.243, 6.936, 2.361], [10.187, 4.571, 0.592], [1.409, 4.615, 5.447], [6.957, 10.299, 3.369], [10.391, 0.468, 5.417], [4.299, 1.365, 8.86], [5.042, 10.981, 10.996], [2.577, 10.626, 9.687], [10.302, 8.834, 7.223], [8.515, 10.614, 7.854], [3.479, 9.186, 3.988], [1.609, 9.002, 2.075], [1.666, 6.079, 7.624], [9.162, 3.805, 8.912], [1.425, 4.705, 10.059], [5.388, 7.241, 11.058], [6.036, 2.672, 4.246], [7.785, 8.148, 4.727], [3.991, 3.825, 5.969], [5.215, 4.284, 9.466], [1.612, 7.22, 0.285], [10.455, 6.122, 5.768], [3.293, 6.117, 4.926], [5.83, 7.955, 2.866], [7.888, 1.147, 10.058], [6.098, 2.386, 7.343], [4.199, 8.711, 8.634], [1.046, 10.672, 7.593], [5.408, 7.626, 5.535], [8.118, 7.463, 7.618], [7.06, 1.598, 2.264], [7.979, 5.566, 5.198], [9.268, 8.966, 9.636], [1.337, 0.433, 3.739], [10.488, 7.429, 1.643], [2.553, 0.078, 1.032], [9.932, 2.097, 1.279], [6.163, 10.408, 8.67], [3.134, 3.722, 3.546], [3.738, 5.013, 0.703], [1.124, 7.338, 4.043], [3.63, 8.811, 0.338], [5.009, 3.177, 1.802], [10.143, 1.471, 8.027], [6.089, 5.483, 7.038]], "Si": [[10.076, 3.046, 7.767], [7.227, 8.724, 3.334], [9.522, 7.983, 8.371], [0.465, 1.409, 4.71], [3.958, 4.628, 4.568]], "Ta": [[5.941, 0.815, 3.82], [11.063, 3.544, 2.114], [8.724, 4.546, 10.586], [1.204, 6.509, 5.774], [4.286, 7.552, 3.943], [5.165, 3.965, 7.647], [8.273, 1.408, 0.813], [7.1, 6.922, 6.117], [1.214, 6.433, 9.399], [9.522, 4.569, 4.748], [5.347, 0.543, 7.486], [2.555, 10.493, 2.781], [5.119, 9.222, 10.198], [6.483, 3.833, 2.71], [10.292, 10.819, 7.153], [9.854, 9.281, 1.45], [1.068, 6.817, 2.249], [2.536, 9.452, 7.781]], "Ti": [[3.106, 3.574, 1.726], [7.018, 7.062, 0.83], [1.936, 3.471, 6.719], [3.32, 4.323, 9.976], [3.593, 0.892, 10.484], [1.79, 9.429, 11.007], [7.971, 10.351, 9.597], [3.597, 6.845, 0.394]]}}, "structure_relaxed_by_dft": {"cubic_cell_side_angstrom": 10.983, "positions_angstrom": {"O": [[10.623, 5.24, 3.209], [2.064, 8.179, 6.397], [4.195, 0.54, 3.172], [10.004, 10.097, 2.922], [8.507, 3.787, 3.204], [1.551, 8.348, 9.184], [3.269, 6.22, 9.648], [3.224, 2.634, 10.926], [1.481, 1.965, 5.87], [7.508, 3.41, 0.479], [0.127, 9.963, 0.124], [7.928, 6.31, 10.414], [10.305, 6.607, 8.925], [5.959, 0.327, 5.589], [1.419, 2.472, 1.77], [10.771, 2.701, 3.904], [6.865, 5.605, 1.79], [9.414, 3.379, 6.223], [5.266, 5.131, 3.789], [3.2, 3.665, 8.14], [8.026, 8.291, 1.941], [6.892, 8.856, 10.491], [0.454, 3.56, 7.851], [1.454, 4.864, 1.781], [3.77, 10.637, 6.921], [8.512, 10.54, 0.584], [3.144, 6.851, 2.385], [10.072, 4.625, 0.558], [1.247, 4.565, 5.39], [6.895, 10.254, 3.327], [10.298, 0.489, 5.39], [4.365, 1.38, 8.819], [5.093, 10.881, 10.977], [2.74, 10.456, 9.612], [10.242, 8.725, 7.148], [8.398, 10.481, 7.751], [3.456, 9.119, 3.946], [1.533, 8.955, 2.047], [1.66, 5.935, 7.56], [8.981, 3.776, 8.83], [1.444, 4.604, 10.032], [5.319, 7.163, 10.963], [6.118, 2.722, 4.257], [7.75, 8.078, 4.668], [3.96, 3.786, 5.937], [5.24, 4.248, 9.409], [1.577, 7.133, 0.306], [10.291, 6.132, 5.732], [3.201, 6.048, 4.912], [5.774, 7.901, 2.817], [7.707, 1.144, 9.898], [6.151, 2.348, 7.267], [4.176, 8.52, 8.555], [1.038, 10.585, 7.606], [5.37, 7.553, 5.498], [8.056, 7.362, 7.56], [7.033, 1.615, 2.242], [7.888, 5.453, 5.047], [9.218, 8.884, 9.562], [1.343, 0.463, 3.747], [10.363, 7.408, 1.583], [2.567, 0.076, 1.007], [9.839, 2.112, 1.122], [6.089, 10.229, 8.613], [3.075, 3.631, 3.551], [3.748, 4.945, 0.748], [1.054, 7.35, 4.034], [3.602, 8.72, 0.417], [4.999, 3.161, 1.842], [10.005, 1.435, 8.018], [6.067, 5.401, 6.955]], "Si": [[9.929, 3.008, 7.728], [7.169, 8.682, 3.294], [9.455, 7.88, 8.301], [0.472, 1.436, 4.712], [3.911, 4.576, 4.532]], "Ta": [[5.913, 0.868, 3.791], [10.914, 3.527, 2.055], [8.593, 4.579, 10.482], [1.157, 6.487, 5.743], [4.25, 7.464, 3.93], [5.157, 3.884, 7.577], [8.159, 1.436, 0.726], [7.076, 6.825, 6.037], [1.208, 6.314, 9.356], [9.522, 4.542, 4.696], [5.365, 0.518, 7.433], [2.537, 10.43, 2.77], [5.046, 9.109, 10.128], [6.497, 3.836, 2.666], [10.208, 10.72, 7.113], [9.818, 9.283, 1.404], [0.974, 6.723, 2.271], [2.545, 9.366, 7.75]], "Ti": [[3.033, 3.506, 1.735], [6.968, 7.081, 0.803], [1.865, 3.518, 6.736], [3.377, 4.271, 9.923], [3.66, 0.867, 10.449], [1.775, 9.325, 10.933], [7.889, 10.254, 9.513], [3.547, 6.757, 0.458]]}}, "run_times": ["melt and quench on the learned potential PET-MAD-S 1.6 (with VASP's single points, to correct its pressure), 6 runs (102 atoms): 8,536 to 13,306 s each on 4 vCPUs (AMD EPYC).", "r²SCAN+rVV10 relaxation in VASP, 6 runs (102 atoms): 711 to 3,764 s each on 16 vCPUs (AMD EPYC, Intel Xeon).", "r²SCAN response to a field in VASP, 4 runs (102 atoms): 1,377 to 5,013 s each on 16 vCPUs (AMD EPYC, Intel Xeon).", "r²SCAN response to a field in VASP (again, by damped steps, as the Born charges had missed their sum rule), 2 runs (102 atoms): 2,570 to 6,568 s each on 16 vCPUs (AMD EPYC, Intel Xeon).", "r²SCAN+rVV10 force constants in VASP, 4 runs (102 atoms): 1,133 to 1,552 s each on 16 vCPUs (AMD EPYC).", "r²SCAN+rVV10 elastic constants in VASP, 5 runs (102 atoms): 1,120 to 2,089 s each on 16 vCPUs (AMD EPYC, Intel Xeon).", "HSE06 levels in VASP, 4 runs (102 atoms): 222 to 455 s each on 16 vCPUs (AMD EPYC, Intel Xeon).", "r²SCAN optical spectrum in VASP, 4 runs (102 atoms): 558 to 1,850 s each on 16 vCPUs (AMD EPYC, Intel Xeon).", "r²SCAN+rVV10 elastic constants in VASP, with no result: 1,523 s on 16 vCPUs (AMD EPYC)."]}